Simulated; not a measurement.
{"conductor": "Cu (fcc)", "boundary": "Σ9 (552)/(-1-12)[1-10] asymmetric tilt boundary", "disorientation_deg": 38.9, "series": ["The resistance of grain boundaries in Cu (fcc): the misorientation of the (114) twin, on other planes through [1-10]", "The resistance of the Σ9 (552)/(-1-12)[1-10] asymmetric tilt boundary in cubic conductors"], "method": "Landauer transmission at zero bias between two semi-infinite perfect crystals, from plane-wave PAW DFT in our DFT code, in r²SCAN, PBEsol and LAK (the meta-GGA of Lebeda, Aschebrock and Kümmel), all on one structure. The junction's potential comes from a slab of 235 atoms, with about 15 Å or more of each crystal, k-points that span 38 Å or more, a Gaussian smearing of 0.1 eV and no search for lower electronic states. Each crystal's potential comes from a bulk run of its own. The plane waves fade out smoothly around 450 eV in r²SCAN, 360 eV in PBEsol and 570 eV in LAK. The conductance per area, G, is averaged over the electrons' energies at 300 K, with the atoms at rest, and is summed over 1,024 inequivalent k-points in r²SCAN, which the program refined. With G₁ and G₂ the perfect crystals' ballistic conductances, the specific resistance is 1/G − (1/G₁ + 1/G₂)/2, a formula that takes the arriving electrons' directions to be randomised. 1 fΩ m² is 10⁻¹⁵ Ω m². In r²SCAN, PBEsol and LAK we left out the program's second self-consistent run, at 300 K and on refined k-points.", "structure_found_by": "The clean boundary is flat, ordered and at 0 K. 4,710 trials on interatomic potentials, ranked by the learned potential PET-MAD, proposed its forms. r²SCAN relaxed the best in a periodic bicrystal, whose boundaries are about 15 Å apart, and this is the lowest that ended soundly, or the simplest that ties with it. It was then set between two perfect crystals at r²SCAN's lattice, which were held at the offset of that bicrystal's grains, and r²SCAN relaxed the 27 Å between them again, in a slab with about 7 Å or more of each.", "tests": "On 15 ordered grain boundaries in 11 conductors, 25 Å of each crystal in the slab changed the resistance by at most 0.5%. Relaxing a region about 10 Å thicker around each of those boundaries changed its resistance by at most 2%. As a second code, SIESTA with TBtrans repeated 200 of our smaller ordered boundaries in PBEsol, on the same structures and by the same formula. Of those, 95 had a guest, and 183 were drawn at random. It gave no result on 2 more. Our DFT code's whole resistance differed from SIESTA's by a median 1.3%, and by at most 20%.", "lab_check": "This method missed its lab check. As a share of what measured polycrystals show for each boundary crossed, which is itself uncertain by up to twofold, the median resistance of clean coincidence boundaries was about 90% in Al, 20% in Cu and 20% in Ni. Against less certain measurements it was about 50% in Au and 80% in Mo. Aluminium's coherent twin resisted 9 times as much as in its one measurement, in each of two programs. Earlier studies by this method missed too, as real boundaries in bulk metals resisted more than the calculated ones.", "doubts": ["Some of these results are doubtful; see the notes after them."], "results": {"r²SCAN": {"specific_resistance_fOhm_m2": 0.186, "conductance_per_fOhm_m2": 0.9401, "perfect_crystal's_ballistic_conductance_per_fOhm_m2": {"lower grain": 1.15, "upper grain": 1.13}, "percent_of_channels_reflected": {"lower grain": 18.3, "upper grain": 16.6}, "percent_that_must_reflect_for_want_of_a_channel_at_the_same_wavevector_of_this_cell": {"lower grain": 7.0, "upper grain": 5.0}, "program's_estimate_of_the_k_sum's_error_in_the_conductance_percent": 0.3}, "PBEsol": {"specific_resistance_fOhm_m2": 0.183, "conductance_per_fOhm_m2": 0.9428, "perfect_crystal's_ballistic_conductance_per_fOhm_m2": {"lower grain": 1.15, "upper grain": 1.13}, "percent_of_channels_reflected": {"lower grain": 18.1, "upper grain": 16.5}, "percent_that_must_reflect_for_want_of_a_channel_at_the_same_wavevector_of_this_cell": {"lower grain": 6.0, "upper grain": 5.0}, "program's_estimate_of_the_k_sum's_error_in_the_conductance_percent": 0.3}, "LAK": {"specific_resistance_fOhm_m2": 0.192, "conductance_per_fOhm_m2": 0.9333, "perfect_crystal's_ballistic_conductance_per_fOhm_m2": {"lower grain": 1.15, "upper grain": 1.13}, "percent_of_channels_reflected": {"lower grain": 18.7, "upper grain": 17.1}, "percent_that_must_reflect_for_want_of_a_channel_at_the_same_wavevector_of_this_cell": {"lower grain": 7.0, "upper grain": 5.0}, "program's_estimate_of_the_k_sum's_error_in_the_conductance_percent": 0.4}}, "range_across_methods_as_percent_of_their_mean": 4.6, "resistivity_that_one_such_boundary_across_a_line_every_10_nm_would_add_uOhm_cm": {"r²SCAN": 1.86, "PBEsol": 1.83, "LAK": 1.92}, "the_boundary": {"about": "In r²SCAN, for the clean boundary in the periodic bicrystal. A bond joins atoms within 3.05 Å. An atom is disturbed if its neighbours lie, as a root mean square, over a tenth of the shortest bond from their places in either grain. The grains are distorted even in their middles, so the bicrystal's two boundaries interact. ", "lattice_constants_A": [3.576, 3.576, 3.576], "energy_J_m2": 0.834, "excess_volume_A3_per_A2": 0.17, "repeat's_area_A2": 47.0, "the_boundary's_plane_is": "no mirror or glide plane", "disturbed_atoms_per_nm2": 59.6, "net_bonds_missing_per_nm2": 8.5, "shortest_distances_A": {"bicrystal": {"Cu–Cu": 2.35}, "bulk": {"Cu–Cu": 2.53}}}, "its_electrons": {"method": "r²SCAN", "percent_reflected_at_0.15_eV_below_the_Fermi_level_at_it_and_0.15_eV_above": [16, 17, 19], "least_and_most_Bader_charge_e": {"between_the_crystals": {"Cu": [-0.05, 0.04]}, "in_the_lower_crystal": {"Cu": 0.0}}}, "structure": {"repeat_in_the_plane_A": [[2.5284, 0.0, 0.0], [0.0, 18.5796, 0.0]], "lower_crystal": {"fills_the_heights_below_A": 1.343, "vectors_A": [[-2.5284, 0.0, 0.0], [0.0, -18.5796, 0.0], [1.2642, -5.5051, 0.2433]], "atoms_A": [["Cu", 0.632, 12.042, 7.304]]}, "atoms_between_A": [["Cu", 0.632, 14.098, 1.466], ["Cu", 1.896, 8.606, 1.705], ["Cu", 0.632, 3.098, 1.942], ["Cu", 1.896, 16.158, 2.194], ["Cu", 0.632, 10.665, 2.44], ["Cu", 1.896, 5.167, 2.672], ["Cu", 0.632, 18.222, 2.919], ["Cu", 1.896, 12.718, 3.178], ["Cu", 0.632, 7.237, 3.401], ["Cu", 1.896, 1.712, 3.637], ["Cu", 0.632, 14.776, 3.905], ["Cu", 1.896, 9.297, 4.147], ["Cu", 0.632, 3.788, 4.36], ["Cu", 1.896, 16.839, 4.624], ["Cu", 0.632, 11.344, 4.893], ["Cu", 1.896, 5.865, 5.092], ["Cu", 0.632, 0.326, 5.341], ["Cu", 1.896, 13.399, 5.623], ["Cu", 0.632, 7.927, 5.841], ["Cu", 1.896, 2.397, 6.047], ["Cu", 0.632, 15.464, 6.338], ["Cu", 1.896, 9.971, 6.608], ["Cu", 0.632, 4.48, 6.767], ["Cu", 1.896, 17.526, 7.05], ["Cu", 0.632, 12.026, 7.346], ["Cu", 1.896, 6.555, 7.524], ["Cu", 0.632, 1.012, 7.754], ["Cu", 1.896, 14.1, 8.055], ["Cu", 0.632, 8.589, 8.312], ["Cu", 1.896, 3.078, 8.437], ["Cu", 0.632, 16.169, 8.773], ["Cu", 1.896, 10.636, 9.062], ["Cu", 0.632, 5.163, 9.163], ["Cu", 1.896, 18.229, 9.471], ["Cu", 0.632, 12.735, 9.769], ["Cu", 1.896, 7.199, 10.009], ["Cu", 0.632, 1.723, 10.18], ["Cu", 1.896, 14.824, 10.485], ["Cu", 1.896, 3.753, 10.802], ["Cu", 0.632, 9.208, 10.788], ["Cu", 0.632, 16.89, 11.231], ["Cu", 1.896, 11.336, 11.449], ["Cu", 0.632, 5.731, 11.592], ["Cu", 1.896, 0.387, 11.84], ["Cu", 0.632, 13.465, 12.184], ["Cu", 1.896, 7.725, 12.608], ["Cu", 0.632, 3.362, 12.856], ["Cu", 1.896, 15.53, 12.924], ["Cu", 0.632, 9.909, 13.135], ["Cu", 0.632, 17.766, 13.719], ["Cu", 1.896, 12.064, 13.807], ["Cu", 0.632, 5.83, 13.949], ["Cu", 1.896, 1.457, 13.941], ["Cu", 1.896, 3.929, 14.925], ["Cu", 0.632, 14.066, 14.724], ["Cu", 0.632, 8.063, 14.919], ["Cu", 1.896, 10.139, 15.261], ["Cu", 1.896, 16.144, 15.228], ["Cu", 0.632, 2.054, 15.939], ["Cu", 1.896, 6.241, 16.105], ["Cu", 1.896, 18.515, 15.99], ["Cu", 1.896, 12.472, 16.234], ["Cu", 0.632, 4.34, 17.062], ["Cu", 1.896, 8.433, 17.287], ["Cu", 0.632, 10.556, 17.277], ["Cu", 0.632, 16.746, 17.209], ["Cu", 1.896, 14.646, 17.389], ["Cu", 1.896, 2.399, 17.96], ["Cu", 0.632, 6.514, 18.323], ["Cu", 0.632, 12.738, 18.433], ["Cu", 0.632, 0.339, 18.336], ["Cu", 1.896, 4.524, 19.231], ["Cu", 1.896, 10.719, 19.322], ["Cu", 1.896, 16.913, 19.264], ["Cu", 0.632, 8.626, 19.654], ["Cu", 0.632, 14.841, 19.738], ["Cu", 0.632, 2.47, 20.036], ["Cu", 1.896, 6.62, 20.553], ["Cu", 1.896, 12.824, 20.625], ["Cu", 1.896, 0.41, 20.601], ["Cu", 0.632, 4.568, 21.397], ["Cu", 0.632, 10.747, 21.41], ["Cu", 0.632, 16.927, 21.383], ["Cu", 1.896, 8.676, 21.96], ["Cu", 1.896, 14.871, 22.014], ["Cu", 1.896, 2.489, 22.158], ["Cu", 0.632, 0.42, 22.808], ["Cu", 0.632, 6.636, 22.773], ["Cu", 0.632, 12.82, 22.813], ["Cu", 1.896, 16.933, 23.545], ["Cu", 1.896, 4.571, 23.567], ["Cu", 1.896, 10.745, 23.551], ["Cu", 0.632, 14.874, 24.239], ["Cu", 0.632, 2.493, 24.308], ["Cu", 0.632, 8.685, 24.209], ["Cu", 1.896, 12.813, 24.998], ["Cu", 1.896, 0.422, 24.999], ["Cu", 1.896, 6.633, 24.981], ["Cu", 0.632, 10.744, 25.725], ["Cu", 0.632, 16.934, 25.725], ["Cu", 0.632, 4.565, 25.742], ["Cu", 1.896, 8.684, 26.432], ["Cu", 1.896, 14.871, 26.445], ["Cu", 1.896, 2.49, 26.472], ["Cu", 0.632, 6.624, 27.178], ["Cu", 0.632, 12.807, 27.184], ["Cu", 0.632, 0.419, 27.184], ["Cu", 1.896, 4.557, 27.921], ["Cu", 1.896, 10.741, 27.912], ["Cu", 1.896, 16.935, 27.912]], "upper_crystal": {"fills_the_heights_above_A": 28.277, "vectors_A": [[2.5284, 0.0, 0.0], [0.0, 6.1932, 0.0], [-1.2642, -2.0644, 0.7299]], "atoms_A": [["Cu", 1.896, 21.065, 22.073]]}}, "notes_on_the_results": {"doubts": ["The bicrystal in which it was searched was distorted even in its grains' middles, so thicker grains may have another form.", "An atom moved by 0.5 Å in the last relaxation, so this form differs from the bicrystal's."]}, "run_times": ["r²SCAN relaxation between two leads, in our DFT code (169 atoms): 552 s on 32 vCPUs (AMD EPYC).", "r²SCAN transmission in our DFT code, in which at least one calculation stopped for want of memory: 4,098 s on 32 vCPUs (Intel Xeon).", "r²SCAN transmission in our DFT code (235 atoms): 387 s on one H100.", "PBEsol transmission in our DFT code (235 atoms): 5,879 s on 32 vCPUs (AMD EPYC).", "LAK transmission in our DFT code, in which at least one calculation stopped for want of memory: 3,175 s on 32 vCPUs (Intel Xeon).", "LAK transmission in our DFT code (235 atoms): 457 s on one H100."]}